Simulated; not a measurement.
{"formula": "La2O2(CO3)", "space_group": "C2/c", "property": "Raman spectrum", "method": {"name": "harmonic modes at Γ, from force constants, Born charges and Raman tensors by perturbation theory in r²SCAN, with Placzek's formula for a powder's areas at 532 nm and 300 K, off resonance", "program": "The DFT code, with our own scripts for the modes, their symmetries and their areas", "known_error": "In our tests on 40 insulators, half of 110 measured Raman lines were met within 1.4%, and nine in ten within 7%; the line of largest area was the one that is measured strongest in 8 of 10 crystals (whose spectra we took from memory), and no efficiency was set against a measured one."}, "notes": ["Strongest means of largest area. Widths aren't calculated, and a narrow line may stand taller.", "Only a few kinds of bond are examined in naming a mode's motion, so it may also stretch others.", "The remaining notes are on the crystal's structure and ground state.", "The gap in r²SCAN is typically 20 to 30% too narrow, by our tests."], "caution": "Some of these results are doubtful; see the notes after them.", "structure": {"cell": {"a": 12.234, "b": 7.064, "c": 16.494, "beta": 104.3}, "sites": [["La", "8f", 0.0518, 0.0871, 0.4051], ["La", "8f", 0.1136, 0.4185, 0.5969], ["La", "8f", 0.2164, 0.419, 0.9055], ["C", "4e", 0, 0.804, 0.25], ["C", "8f", 0.1931, 0.223, 0.2498], ["O", "4e", 0, 0.9851, 0.25], ["O", "8f", 0.0235, 0.2838, 0.8205], ["O", "8f", 0.0667, 0.4157, 0.4475], ["O", "8f", 0.103, 0.0815, 0.559], ["O", "8f", 0.1248, 0.2682, 0.1799], ["O", "8f", 0.1743, 0.2658, 0.321], ["O", "8f", 0.2168, 0.3677, 0.7514], ["O", "8f", 0.2296, 0.0844, 0.9408]], "relaxed_in": "r²SCAN", "starting_structure": "a calculated one from the Materials Project"}, "values": {"lines_allowed_by_symmetry": 72, "strongest_line_cm-1": 345, "strongest_line_percent_of_area": 18, "strongest_line_efficiency_1e-9_per_cm_per_sr": 89, "total_efficiency_1e-9_per_cm_per_sr": 510, "lines": [{"frequency_cm-1": 73, "symmetry": "Bg", "area_percent_of_strongest": "<1", "kinetic_energy_and_motion": "O 92%; turns CO₃ groups"}, {"frequency_cm-1": 82, "symmetry": "Ag", "area_percent_of_strongest": 36, "kinetic_energy_and_motion": "La 74%, O 21%"}, {"frequency_cm-1": 82, "symmetry": "Bg", "area_percent_of_strongest": 37, "kinetic_energy_and_motion": "La 75%, O 21%"}, {"frequency_cm-1": 91, "symmetry": "Bg", "area_percent_of_strongest": "<1", "kinetic_energy_and_motion": "La 87%"}, {"frequency_cm-1": 92, "symmetry": "Ag", "area_percent_of_strongest": "<1", "kinetic_energy_and_motion": "La 89%"}, {"frequency_cm-1": 105, "symmetry": "Bg", "area_percent_of_strongest": "<1", "kinetic_energy_and_motion": "La 84%, O 16%"}, {"frequency_cm-1": 106, "symmetry": "Ag", "area_percent_of_strongest": "<1", "kinetic_energy_and_motion": "La 84%, O 15%"}, {"frequency_cm-1": 110, "symmetry": "Ag", "area_percent_of_strongest": 14, "kinetic_energy_and_motion": "O 48%, La 46%"}, {"frequency_cm-1": 113, "symmetry": "Bg", "area_percent_of_strongest": 10, "kinetic_energy_and_motion": "La 57%, O 38%"}, {"frequency_cm-1": 123, "symmetry": "Ag", "area_percent_of_strongest": 4, "kinetic_energy_and_motion": "La 71%, O 26%"}, {"frequency_cm-1": 124, "symmetry": "Bg", "area_percent_of_strongest": 6, "kinetic_energy_and_motion": "La 61%, O 36%"}, {"frequency_cm-1": 130, "symmetry": "Bg", "area_percent_of_strongest": 1, "kinetic_energy_and_motion": "La 72%, O 26%"}, {"frequency_cm-1": 133, "symmetry": "Bg", "area_percent_of_strongest": "<1", "kinetic_energy_and_motion": "La 63%, O 32%"}, {"frequency_cm-1": 137, "symmetry": "Ag", "area_percent_of_strongest": "<1", "kinetic_energy_and_motion": "La 86%"}, {"frequency_cm-1": 144, "symmetry": "Ag", "area_percent_of_strongest": 3, "kinetic_energy_and_motion": "O 75%, C 16%; shifts CO₃ groups"}, {"frequency_cm-1": 151, "symmetry": "Bg", "area_percent_of_strongest": "<1", "kinetic_energy_and_motion": "O 59%, La 31%"}, {"frequency_cm-1": 152, "symmetry": "Ag", "area_percent_of_strongest": "<1", "kinetic_energy_and_motion": "O 47%, La 44%"}, {"frequency_cm-1": 154, "symmetry": "Bg", "area_percent_of_strongest": "<1", "kinetic_energy_and_motion": "O 63%, La 32%"}, {"frequency_cm-1": 156, "symmetry": "Ag", "area_percent_of_strongest": "<1", "kinetic_energy_and_motion": "O 64%, La 31%"}, {"frequency_cm-1": 160, "symmetry": "Ag", "area_percent_of_strongest": "<1", "kinetic_energy_and_motion": "La 61%, O 33%"}, {"frequency_cm-1": 163, "symmetry": "Bg", "area_percent_of_strongest": "<1", "kinetic_energy_and_motion": "La 81%, O 16%"}, {"frequency_cm-1": 174, "symmetry": "Bg", "area_percent_of_strongest": "<1", "kinetic_energy_and_motion": "La 71%, O 28%"}, {"frequency_cm-1": 180, "symmetry": "Ag", "area_percent_of_strongest": 2, "kinetic_energy_and_motion": "La 85%"}, {"frequency_cm-1": 181, "symmetry": "Bg", "area_percent_of_strongest": "<1", "kinetic_energy_and_motion": "La 83%, O 15%"}, {"frequency_cm-1": 182, "symmetry": "Ag", "area_percent_of_strongest": "<1", "kinetic_energy_and_motion": "La 94%"}, {"frequency_cm-1": 197, "symmetry": "Bg", "area_percent_of_strongest": "<1", "kinetic_energy_and_motion": "O 57%, La 43%"}, {"frequency_cm-1": 203, "symmetry": "Ag", "area_percent_of_strongest": 37, "kinetic_energy_and_motion": "La 93%"}, {"frequency_cm-1": 233, "symmetry": "Bg", "area_percent_of_strongest": 2, "kinetic_energy_and_motion": "O 82%; stretches La–O"}, {"frequency_cm-1": 234, "symmetry": "Ag", "area_percent_of_strongest": 1, "kinetic_energy_and_motion": "O 87%; stretches La–O"}, {"frequency_cm-1": 237, "symmetry": "Bg", "area_percent_of_strongest": "<1", "kinetic_energy_and_motion": "O 84%; stretches La–O"}, {"frequency_cm-1": 245, "symmetry": "Bg", "area_percent_of_strongest": 4, "kinetic_energy_and_motion": "O 95%; stretches La–O"}, {"frequency_cm-1": 247, "symmetry": "Ag", "area_percent_of_strongest": 2, "kinetic_energy_and_motion": "O 97%; stretches La–O"}, {"frequency_cm-1": 254, "symmetry": "Ag", "area_percent_of_strongest": 6, "kinetic_energy_and_motion": "O 91%; stretches La–O"}, {"frequency_cm-1": 259, "symmetry": "Bg", "area_percent_of_strongest": 8, "kinetic_energy_and_motion": "O 88%; stretches La–O"}, {"frequency_cm-1": 266, "symmetry": "Ag", "area_percent_of_strongest": 6, "kinetic_energy_and_motion": "O 92%; stretches La–O"}, {"frequency_cm-1": 280, "symmetry": "Bg", "area_percent_of_strongest": 1, "kinetic_energy_and_motion": "O 91%; stretches La–O"}, {"frequency_cm-1": 281, "symmetry": "Ag", "area_percent_of_strongest": 1, "kinetic_energy_and_motion": "O 91%; stretches La–O"}, {"frequency_cm-1": 293, "symmetry": "Bg", "area_percent_of_strongest": "<1", "kinetic_energy_and_motion": "O 94%; stretches La–O"}, {"frequency_cm-1": 297, "symmetry": "Bg", "area_percent_of_strongest": "<1", "kinetic_energy_and_motion": "O 90%; stretches La–O"}, {"frequency_cm-1": 312, "symmetry": "Ag", "area_percent_of_strongest": 1, "kinetic_energy_and_motion": "O 95%; stretches La–O"}, {"frequency_cm-1": 317, "symmetry": "Ag", "area_percent_of_strongest": "<1", "kinetic_energy_and_motion": "O 99%; turns CO₃ groups"}, {"frequency_cm-1": 336, "symmetry": "Bg", "area_percent_of_strongest": 5, "kinetic_energy_and_motion": "O 80%; stretches La–O"}, {"frequency_cm-1": 345, "symmetry": "Bg", "area_percent_of_strongest": 97, "kinetic_energy_and_motion": "O 98%; stretches La–O"}, {"frequency_cm-1": 345, "symmetry": "Ag", "area_percent_of_strongest": 100, "kinetic_energy_and_motion": "O 99%; stretches La–O"}, {"frequency_cm-1": 349, "symmetry": "Ag", "area_percent_of_strongest": 36, "kinetic_energy_and_motion": "O 99%; stretches La–O"}, {"frequency_cm-1": 349, "symmetry": "Bg", "area_percent_of_strongest": 33, "kinetic_energy_and_motion": "O 99%; stretches La–O"}, {"frequency_cm-1": 370, "symmetry": "Ag", "area_percent_of_strongest": 3, "kinetic_energy_and_motion": "O 99%; stretches La–O"}, {"frequency_cm-1": 370, "symmetry": "Bg", "area_percent_of_strongest": 4, "kinetic_energy_and_motion": "O 99%; stretches La–O"}, {"frequency_cm-1": 383, "symmetry": "Ag", "area_percent_of_strongest": 46, "kinetic_energy_and_motion": "O 95%; stretches La–O"}, {"frequency_cm-1": 392, "symmetry": "Bg", "area_percent_of_strongest": "<1", "kinetic_energy_and_motion": "O 87%; stretches La–O"}, {"frequency_cm-1": 457, "symmetry": "Bg", "area_percent_of_strongest": 2, "kinetic_energy_and_motion": "O 99%; stretches La–O"}, {"frequency_cm-1": 459, "symmetry": "Ag", "area_percent_of_strongest": "<1", "kinetic_energy_and_motion": "O 98%; stretches La–O"}, {"frequency_cm-1": 464, "symmetry": "Ag", "area_percent_of_strongest": 3, "kinetic_energy_and_motion": "O 99%; stretches La–O"}, {"frequency_cm-1": 465, "symmetry": "Bg", "area_percent_of_strongest": "<1", "kinetic_energy_and_motion": "O 98%; stretches La–O"}, {"frequency_cm-1": 658, "symmetry": "Ag", "area_percent_of_strongest": "<1", "kinetic_energy_and_motion": "O 91%; bends CO₃ groups"}, {"frequency_cm-1": 658, "symmetry": "Bg", "area_percent_of_strongest": "<1", "kinetic_energy_and_motion": "O 91%; bends CO₃ groups"}, {"frequency_cm-1": 673, "symmetry": "Ag", "area_percent_of_strongest": 1, "kinetic_energy_and_motion": "O 91%; bends CO₃ groups"}, {"frequency_cm-1": 743, "symmetry": "Bg", "area_percent_of_strongest": 2, "kinetic_energy_and_motion": "O 93%; bends CO₃ groups"}, {"frequency_cm-1": 744, "symmetry": "Ag", "area_percent_of_strongest": 3, "kinetic_energy_and_motion": "O 93%; bends CO₃ groups"}, {"frequency_cm-1": 745, "symmetry": "Bg", "area_percent_of_strongest": "<1", "kinetic_energy_and_motion": "O 94%; bends CO₃ groups"}, {"frequency_cm-1": 846, "symmetry": "Bg", "area_percent_of_strongest": "<1", "kinetic_energy_and_motion": "C 78%, O 22%; bends CO₃ groups"}, {"frequency_cm-1": 846, "symmetry": "Ag", "area_percent_of_strongest": "<1", "kinetic_energy_and_motion": "C 78%, O 22%; bends CO₃ groups"}, {"frequency_cm-1": 851, "symmetry": "Bg", "area_percent_of_strongest": "<1", "kinetic_energy_and_motion": "C 77%, O 23%; bends CO₃ groups"}, {"frequency_cm-1": 1097, "symmetry": "Ag", "area_percent_of_strongest": "<1", "kinetic_energy_and_motion": "O 100%; stretches C–O symmetrically"}, {"frequency_cm-1": 1098, "symmetry": "Bg", "area_percent_of_strongest": "<1", "kinetic_energy_and_motion": "O 100%; stretches C–O symmetrically"}, {"frequency_cm-1": 1099, "symmetry": "Ag", "area_percent_of_strongest": 30, "kinetic_energy_and_motion": "O 100%; stretches C–O symmetrically"}, {"frequency_cm-1": 1430, "symmetry": "Bg", "area_percent_of_strongest": 2, "kinetic_energy_and_motion": "C 75%, O 25%; stretches C–O antisymmetrically"}, {"frequency_cm-1": 1431, "symmetry": "Ag", "area_percent_of_strongest": 3, "kinetic_energy_and_motion": "C 74%, O 26%; stretches C–O antisymmetrically"}, {"frequency_cm-1": 1438, "symmetry": "Ag", "area_percent_of_strongest": 7, "kinetic_energy_and_motion": "C 72%, O 28%; stretches C–O antisymmetrically"}, {"frequency_cm-1": 1471, "symmetry": "Bg", "area_percent_of_strongest": "<1", "kinetic_energy_and_motion": "C 72%, O 28%; stretches C–O antisymmetrically"}, {"frequency_cm-1": 1472, "symmetry": "Ag", "area_percent_of_strongest": "<1", "kinetic_energy_and_motion": "C 72%, O 28%; stretches C–O antisymmetrically"}, {"frequency_cm-1": 1568, "symmetry": "Bg", "area_percent_of_strongest": "<1", "kinetic_energy_and_motion": "C 71%, O 29%; stretches C–O antisymmetrically"}], "optical_modes_by_where_symmetry_allows_them": {"Raman": "35Ag + 37Bg", "infrared": "34Au + 35Bu"}, "mean_electronic_permittivity": 3.62}, "ground_state": {"method": "r²SCAN", "program": "dft", "energy_above_hull_meV_per_atom": 0, "magnetic_order": "none"}, "notes_on_the_results": {"notes": ["The line at 345 cm⁻¹ is 97% as strong as the strongest, so a small error could make them change places.", "A spectrum might not resolve the strongest and the line at 344.7 cm⁻¹. As one line, they would have an efficiency of 176 × 10⁻⁹ per cm and steradian, but only vibrations that symmetry makes equal count as one line here.", "In the vibration at 345 cm⁻¹, with the largest move of an atom taken as 0.1 Å, the first-order changes of length include −0.07 to +0.09 Å for La–O (2.39 to 2.61 Å long, and changing most at 2.43).", "For the three strongest lines, the sites with at least 15% of the kinetic energy are: O8 (43%), O4 (29%) and O3 (23%) in the Ag line at 345 cm⁻¹; O4 (41%), O8 (34%) and O3 (17%) in the Bg line at 345 cm⁻¹; O3 (36%), O8 (29%) and O4 (29%) in the Ag line at 383 cm⁻¹. An element's sites are numbered in the structure's order.", "A separate calculation of its harmonic spectrum, by frozen waves, found no imaginary mode at its own wavevectors."]}, "run_times": {"this_property": ["r²SCAN DFPT Γ-point phonons, permittivity and Born charges with their ground state (48 atoms, 15 k-points, further k-points of its own for the field's response): 4.7 min on 16 vCPUs (Intel Xeon).", "r²SCAN DFPT Raman tensors and χ⁽²⁾ with their ground state (48 atoms, 9 k-points, 18-point k-mesh for the density and further k-points of its own for the field's response): 2.9 min on 16 vCPUs (Intel Xeon).", "Together these used 2.0 vCPU-hours."]}}